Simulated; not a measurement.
{"formula": "NaAgTiCl6", "space_group": "P312", "property": "Bader charges", "method": {"name": "r²SCAN+rVV10, with Bader's analysis of the density", "program": "our DFT code", "known_error": "In our tests on over 100 crystals, our DFT code's and VASP's mean charges of an element differed by 0.01 e in the median, and by about 0.3 e at most, in perchlorates, where our DFT code's match a calculation with all the electrons."}, "notes": ["A Bader charge is not an oxidation state: in a salt it's usually smaller, and in an alloy it also counts how the atoms share the space.", "Our own script averages the atoms' charges, and gives any maximum of the density on a bond between two like atoms of a non-metal or metalloid to those atoms.", "The remaining notes are on the crystal's structure and ground state.", "r²SCAN+rVV10 puts Cu's and Ag's filled d levels too high, so such a compound's gap is typically 1 to 2 eV too narrow, and can close."], "values": {"mean_charges_e": {"Na": 0.89, "Ag": 0.66, "Ti": 2.11, "Cl": -0.61}, "mean_basin_volumes_Å3": {"Na": 9.5, "Ag": 19.0, "Ti": 8.3, "Cl": 29.7}}, "structure": {"cell": {"a": 6.545, "c": 5.843}, "sites": [["Na", "1a", 0, 0, 0], ["Ag", "1d", "1/3", "2/3", 0.5], ["Ti", "1f", "2/3", "1/3", 0.5], ["Cl", "6l", 0.3744, 0.0401, 0.7344]], "relaxed_in": "r²SCAN+rVV10", "starting_structure": "a calculated one from the Alexandria database"}, "ground_state": {"method": "r²SCAN+rVV10", "program": "our DFT code", "energy_above_hull_meV_per_atom": 31, "magnetic_order": "none"}, "run_times": {"this_property": ["Our DFT code, r²SCAN+rVV10 single point with Bader charges (9 atoms, 252 k-points): 31 s on 4 vCPUs (Intel Xeon)."]}}